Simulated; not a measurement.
{"formula": "BaAs2O6", "space_group": "C2/c", "property": "lattice thermal conductivity", "of": {"temperature_K": 300}, "method": {"name": "the phonons' Boltzmann equation with three-phonon, four-phonon and isotope scattering, and wave-like tunnelling between branches, on forces from r²SCAN", "program": "The DFT code, phono3py 4.13 and FourPhonon 1.3, with our own scripts for the force constants", "known_error": "In our test of r²SCAN near 300 K on 44 crystals that are bonded in three dimensions, it lay typically 13% above single crystals' measured values and 50% above polycrystals', and one in ten was off by a factor of 2."}, "notes": ["The crystal is taken as perfectly ordered, and any mixing of its elements on one kind of site, as in a solid solution, would usually lower the conductivity, and greatly if their masses differ widely.", "The conductivity is a mean over directions, for the perfect lattice as it is at 0 K, whether or not that survives to this temperature.", "The force constants were fitted to the forces in 78 randomly displaced supercells, with Born charges found by perturbation theory with r²SCAN.", "The strongest bonds set the cubic forces' share, which says little of a loosely held atom.", "The carriers' medians are weighted by the heat that each mode carries, and that of the free path needn't be the product of the other two. These medians follow whichever modes still carry the heat, so more scattering can raise them.", "The carriers' speed along a direction is only its part that way, and the figures that name no direction are of the mean.", "Branches are counted from the lowest at each wavevector.", "The phonons' mesh has 378 wavevectors, and a listed mode's share of the heat is that of all its equivalent wavevectors together. The modes nearest Γ also stand for the longer waves that the mesh misses, so their shares, and those of the lowest frequencies, depend on the mesh.", "Tunnelling between branches is in the conductivity, and is left out of the shares of the heat and of the medians.", "The grains' walls are taken to scatter every phonon. The values by axis within one grain have the bulk crystal's tunnelling.", "An element's sites are numbered in the order in which the structure lists them.", "Wavevectors q are in the reciprocal axes of the conventional cell. After ≡ comes the shortest equivalent one.", "The remaining notes are on the crystal's structure and ground state.", "A real form can lie above another if it is made at high pressure or temperature. DFT can also misrank two forms, as r²SCAN puts rutile above anatase, and hcp Co above bcc.", "The gap in r²SCAN is typically 20 to 30% too narrow, by our tests."], "structure": {"cell": {"a": 7.358, "b": 17.848, "c": 4.991, "beta": 128.47}, "sites": [["Ba", "4e", 0, 0.1442, 0.25], ["As", "4e", 0, 0.5344, 0.25], ["As", "4e", 0, 0.6878, 0.25], ["O", "8f", 0.1443, 0.2678, 0.6459], ["O", "8f", 0.1776, 0.4695, 0.6059], ["O", "8f", 0.1834, 0.3844, 0.0374]], "relaxed_in": "r²SCAN", "starting_structure": "a calculated one from the Materials Project"}, "values": {"conductivity_W_per_m_K": 4.0, "conductivity_by_axis_W_per_m_K": {"a": 3.8, "b": 3.0, "c": 6.0}, "principal_conductivities_W_per_m_K": [2.8, 3.0, 6.1], "isotopically_pure_conductivity_W_per_m_K": 4.0, "conductivity_in_100_nm_grains_W_per_m_K": 3.1, "conductivity_by_axis_within_one_100_nm_grain_W_per_m_K": {"a": 2.9, "b": 2.3, "c": 4.8}, "frequency_below_which_heat_is_carried_in_100_nm_grains_cm-1": {"50%": 70, "90%": 356}, "percent_of_heat_by_the_lowest_three_branches_in_100_nm_grains": 52, "lattice_thermal_diffusivity_mm2_per_s": 1.9, "isochoric_heat_capacity_MJ_per_m3_K": 2.1, "heat_carriers": {"median_free_path_nm": 20, "median_speed_km_per_s": 2.2, "median_lifetime_ps": 9.6, "percent_of_heat_capacity_that_carries_half_the_heat": 2.0}, "heat_carriers_along_the_best_direction": {"median_speed_km_per_s": 2.0, "median_lifetime_ps": 7.9, "percent_of_heat_capacity_that_carries_half_the_heat": 1.9}, "heat_carriers_along_the_worst_direction": {"median_speed_km_per_s": 1.5, "median_lifetime_ps": 11, "percent_of_heat_capacity_that_carries_half_the_heat": 0.84}, "frequency_below_which_heat_is_carried_cm-1": {"50%": 62, "90%": 325}, "percent_of_heat_by_frequency_cm-1": {"0 to 50": 40, "50 to 100": 35, "100 to 150": 8, "150 to 200": 3, "200 to 250": 1, "250 to 300": 2, "300 to 350": 3, "350 to 400": 4, "over 400": 4}, "percent_of_heat_by_branch": {"1": 18, "2": 22, "3": 20, "4": 4, "5": 5, "6": 3, "7 to 54": 28}, "modes_that_carry_the_most_heat": [{"branch": 3, "at": "q = (1/7, 0, −1/9)", "equivalent_wavevectors": 2, "frequency_cm-1": 41, "speed_km_per_s": 4.6, "lifetime_ps": 46, "percent_of_heat": 4.3}, {"branch": 3, "at": "q = (0, 1/3, 0)", "equivalent_wavevectors": 2, "frequency_cm-1": 34, "speed_km_per_s": 5.3, "lifetime_ps": 24, "percent_of_heat": 2.3}, {"branch": 3, "at": "q = (1/7, 1/3, −1/9)", "equivalent_wavevectors": 4, "frequency_cm-1": 49, "speed_km_per_s": 3.8, "lifetime_ps": 16, "percent_of_heat": 1.7}, {"branch": 3, "at": "q = (1/7, 0, 0)", "equivalent_wavevectors": 2, "frequency_cm-1": 34, "speed_km_per_s": 3.9, "lifetime_ps": 22, "percent_of_heat": 1.5}, {"branch": 2, "at": "q = (1/7, 1/3, −1/9)", "equivalent_wavevectors": 4, "frequency_cm-1": 30, "speed_km_per_s": 2.8, "lifetime_ps": 26, "percent_of_heat": 1.5}, {"branch": 3, "at": "q = (1/7, 1/3, 0)", "equivalent_wavevectors": 4, "frequency_cm-1": 44, "speed_km_per_s": 4.0, "lifetime_ps": 12, "percent_of_heat": 1.5}, {"branch": 3, "at": "q = (0, 1/3, 1/9)", "equivalent_wavevectors": 4, "frequency_cm-1": 51, "speed_km_per_s": 3.8, "lifetime_ps": 13, "percent_of_heat": 1.3}, {"branch": 2, "at": "q = (1/7, 1/3, 0)", "equivalent_wavevectors": 4, "frequency_cm-1": 29, "speed_km_per_s": 2.6, "lifetime_ps": 25, "percent_of_heat": 1.2}], "heat_capacity_weighted_anharmonic_linewidth_percent_of_frequency": 1.5, "cubic_forces_at_classical_thermal_displacements_percent_of_harmonic": 13, "four_phonon_percent_of_heat_carrying_phonons_scattering": 7, "tunnelling_percent_of_conductivity": 6}, "ground_state": {"method": "r²SCAN", "program": "dft", "energy_above_hull_meV_per_atom": 10, "magnetic_order": "none"}, "notes_on_the_results": {"notes": ["The direction of the lowest principal value lies 4° from the normal to b and c.", "The conductivity would be 8% higher without four-phonon scattering, and 1% lower in the relaxation-time approximation.", "Our own correction for the longest sound waves, which phono3py's mesh samples poorly, gives 11% of the conductivity.", "Tunnelling isn't calculated again for the mean values without four-phonon scattering, with one isotope of each element and in grains, but is held at 0.25 W/(m K).", "By the fitted force constants, the lowest optical mode at Γ is 67 cm⁻¹, with 54% of its kinetic energy on O (34% on O1 and 12% on O2), 31% on As (27% on As1) and 15% on Ba; and the lowest mode of the waves that double the cell, at the zone-boundary point q = (1, 0, 0) ≡ (0, 1, 0), is 36 cm⁻¹, moving the atoms mostly along c, with 44% of its kinetic energy on Ba, 34% on O (29% on O1) and 22% on As (21% on As2). Under 40 cm⁻¹ the fit can be off by tens of cm⁻¹, and can hide a weak instability.", "A separate calculation of its harmonic spectrum, by frozen waves, found no imaginary mode at its own wavevectors.", "The remaining notes are on the crystal's structure and ground state.", "The crystal lies 10 meV per atom above another structure of this formula, one built by analogy with a form of SrAs₂O₆, in space group P6_3/mcm."]}, "run_times": {"this_property": ["Drawing of randomly displaced supercells: 2 s on 4 vCPUs (AMD EPYC).", "r²SCAN single point, 26 runs: from 12 s (54 atoms, 3 k-points) to 25 s (90 atoms, 2 k-points) on 4 vCPUs (AMD EPYC), summing to 8.0 min.", "r²SCAN single point, 56 runs: from 8 s (72 atoms, 4 k-points) to 23 s (90 atoms, 2×2×2 k-mesh) on 16 vCPUs (AMD EPYC), summing to 13 min.", "r²SCAN DFPT permittivity and Born charges with their ground state (18 atoms, 36 k-points, further k-points of its own for the field's response): 17 s on 16 vCPUs (AMD EPYC).", "phono3py and FourPhonon, phonon Boltzmann transport with three-phonon scattering and randomly sampled four-phonon processes, after a fit of force constants to given forces (18 atoms, 378 three-phonon q-points): 7.6 min on 16 vCPUs (AMD EPYC).", "Together these used 6.0 vCPU-hours."]}}